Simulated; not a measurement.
{"formula": "Zr2Mn2Si2C", "space_group": "C2/m", "property": "magnetocrystalline anisotropy and orbital moments", "method": {"name": "r²SCAN with spin–orbit coupling, in the projected form, by second variation, summed by tetrahedra", "program": "dft", "known_error": "On 20 ferromagnetic metals in our tests, given their measured structures and orders, it had the measured easy direction for 16 and the anisotropy constant within a factor of two for 10, but another order can reverse its sign. r²SCAN has no unique form for spins that can tilt. On 60 random magnets with small cells, in the DFT code but with smearing, older PAW data and coarser k-meshes, the spin–orbit part in its multicollinear form, which we trust less, differed from the projected form's by a median of 21%, and had the other sign for 6. In the projected form, second variation came within 10% of self-consistent runs for 56 of the 58 of those that had both."}, "notes": ["The anisotropy is for 0 K, and includes the dipolar energy. We haven't tested the orbital moments against measurements.", "The remaining notes are on the crystal's structure and ground state.", "r²SCAN can give a metal moments that are too large, or that the real one lacks, and can choose the wrong order."], "values": {"anisotropy_constant_MJ_per_m3": 0.6, "anisotropy_energy_meV_per_magnetic_atom": 0.18, "easy_axis": "[1 0 0.84]", "direction_is_clear_of_the_k_point_error": true, "orbital_moments_μB": {"spins along [1 0 0.84]": {"Zr": -0.002, "Mn": 0.024}, "spins along [0.04 0 1]": {"Zr": -0.002, "Mn": 0.012}}}, "structure": {"cell": {"a": 10.228, "b": 3.633, "c": 6.529, "beta": 125.47}, "sites": [["Zr", "4i", 0.435, 0, 0.7099], ["Mn", "4i", 0.2068, 0, 0.0924], ["Si", "4i", 0.1417, 0, 0.672], ["C", "2a", 0, 0, 0]], "relaxed_in": "r²SCAN", "starting_structure": "a calculated one from the Alexandria database"}, "ground_state": {"method": "r²SCAN", "program": "dft", "energy_above_hull_meV_per_atom": 65, "magnetic_order": "antiferromagnetic"}, "notes_on_the_results": {"notes": ["In the calculated order, spins are parallel out to 3.63 Å, and opposed in all of the Mn–Mn pairs at 3.66 Å and in all at 5.16 Å. The real crystal's pattern can be another.", "Spin–orbit coupling is added to the collinear state by second variation. In r²SCAN the spin moments within atomic spheres are Mn ±1.64, Si ±0.04 μB.", "The easiest direction is [1 0 0.84]. Spins along [0.04 0 1] cost 0.184 meV per magnetic atom more, and along b, the hardest, 0.188. The barrier between the first two is K = 0.60 MJ/m³, to within about 0.01 from the k-points and how they are summed.", "In meV per magnetic atom, the energy along [0.04 0 1] less that along [1 0 0.84] is made of +0.192 from spin–orbit coupling in second variation with smearing, +0.005 from removing the smearing and −0.013 from the dipolar fields between the atoms (without a sample's shape). Half the change in each element's spin–orbit energy is Zr +0.028, Mn +0.162, Si +0.000, C +0.001. That splits what two elements cause together equally between them, and would add up to the first part if second order were exact.", "Orbital moments are means over a site's atoms, projected on orthogonalised (Löwdin) atomic orbitals, in second variation, and positive where parallel to the atom's spin.", "The dipolar part is summed over the spin density of the run without spin–orbit coupling. It leaves out each atom's field on itself, taking an atom to be all the points that lie nearest to it. With touching spheres as the atoms, it would be −0.017 meV per magnetic atom, in place of −0.013.", "In its projected form, r²SCAN sees the spin density only along the direction that is being tested, so a tilt of the spins away from that direction has no exchange field.", "The finest k-mesh has 1,800 points. The directions' energies are summed on it by tetrahedra, which have no smearing but converge more slowly with the k-mesh. The density, the spin and orbital moments and the elements' shares have a Gaussian smearing of 0.1 eV. The PAW data and the cutoff, of 528 eV, are the defaults of the DFT code."]}, "run_times": {"this_property": ["r²SCAN single point (14 atoms, 225 k-points, spin-polarised): 22 s on 8 vCPUs (Intel Xeon).", "NumPy and SciPy, dipolar sum over the spin density: 4 s on 8 vCPUs (Intel Xeon).", "r²SCAN single point with force-theorem magnetic anisotropy, continued from the converged state (14 atoms, 225 k-points, 1,800-point k-mesh for the non-self-consistent bands, spin-polarised): 5.4 min on 8 vCPUs (Intel Xeon).", "Together these used 47 vCPU-minutes."]}}